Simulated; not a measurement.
{"material": "Si/Si₀.₆₅₆₂₅Ge₀.₃₄₃₇₅ on Si₀.₆₅₆₂₅Ge₀.₃₄₃₇₅(001)", "family": "junctions of silicon, germanium and tin", "design": {"substrate": "Si0.65625Ge0.34375", "face": "001", "first": "Si", "second": "Si0.65625Ge0.34375"}, "junction": "Si/Si₀.₆₅₆₂₅Ge₀.₃₄₃₇₅ on Si₀.₆₅₆₂₅Ge₀.₃₄₃₇₅(001)", "substrate": "Si0.65625Ge0.34375", "face": "001", "method": "VASP. Each layer is strained to the substrate's lattice and relaxed in r²SCAN+rVV10. Its band edges are HSE06's, plus the shift that spin–orbit coupling gives the valence edge in r²SCAN. A superlattice of the two, relaxed in r²SCAN, lines them up. An alloy's conduction edge is the centre of its lowest unfolded valley. Its valence edge comes from the centre of its cell's three top levels, split again by the standard three-band formula, with its parents' calculated splitting under this strain and the cell's own strength of spin–orbit coupling.", "check_against_measurements": {"summary": "Against 19 measured junctions on (001), the barrier for holes missed by 0.10 eV on average, which passed narrowly. Most were measured by only one laboratory each, 17 have pure silicon as one side, and only three differ in tin, by up to 10%. The four barriers for electrons all join silicon to alloys with at most 35% germanium, so those in germanium-rich or tin alloys are unchecked, as are junctions of germanium with its tin alloys, the (110) face and the gaps.", "properties": {"barrier for holes": {"bar": "met", "least_change_taken_as_resolved": "0.2 eV"}, "barrier for electrons": {"bar": "missed, with only four measured junctions against the six needed, though those were 0.05 eV off on average", "least_change_taken_as_resolved": "0.2 eV"}}}, "limits": "The atoms are at rest and the interfaces abrupt. Each layer is taken as coherent and uniform, whether or not it could be grown so. This method's gaps are mostly too small, by up to about 0.3 eV in cubic III–V compounds, 0.5 in cubic II–VI ones and 0.9 in ZnO, so it can close a narrow gap that is really open. Against the centre of the top levels in cells of 256 atoms, in r²SCAN without spin–orbit coupling, an alloy's valence edge was mostly within 0.04 eV, but up to 0.12 too low in alloys of very unlike anions, whose highest, partly localised level lay up to 0.18 above it. The small cell also mixes the valleys, so the conduction edge can lie 0.3 eV above the cell's lowest level, and is then uncertain by about 0.1.", "definition": "A barrier is the step in energy that a carrier meets in passing from the first layer into the second, as the mean of the superlattice's two interfaces. For electrons it is the second layer's conduction edge less the first's, and for holes the first layer's valence edge less the second's.", "barriers_eV": {"HSE06": {"electrons": 0.292, "holes": -0.142}, "HSE06 with spin–orbit coupling": {"electrons": 0.292, "holes": -0.186}}, "alignment_as_calculated": "of type II, with electrons in the first layer and holes in the second, whose edges lie 0.71 eV apart, though its smaller barrier is near enough to zero for the method's error to change the type", "first_layer": {"material": "Si", "cell": "four atoms", "unstrained_a_by_Vegards_law_A": 5.432, "mean_strain_in_plane_percent": 1.38, "strain_along_growth_axis_percent": -1.06, "mean_tensile_stress_in_plane_GPa": 2.5, "mean_bond_lengths_A": {"Si–Si": 2.366}, "band_gap_eV": {"HSE06": 0.899, "HSE06 with spin–orbit coupling": 0.896}, "HSE06_valleys_above_conduction_edge_eV": {"Δ": [0.23, 0.23, 0.0], "X": [0.37, 0.37, 0.17], "L": [1.13, 1.13, 1.13, 1.13], "Γ": [2.24]}, "r2SCAN_splitting_of_top_two_valence_bands_eV": 0.164, "structure_before_relaxing": {"cell_A": [[3.894, 0.0, 0.0], [0.0, 3.894, 0.0], [0.0, 0.0, 5.362]], "symbols": ["Si", "Si", "Si", "Si"], "positions_A": [[0.0, 0.0, 0.67], [1.947, 0.0, 2.011], [1.947, 1.947, 3.352], [0.0, 1.947, 4.692]]}, "structure_after_relaxing": {"cell_A": [[3.894, 0.0, 0.0], [0.0, 3.894, 0.0], [0.0, 0.0, 5.374]], "symbols": ["Si", "Si", "Si", "Si"], "positions_A": [[-0.0, 0.0, 0.672], [1.947, -0.0, 2.015], [1.947, 1.947, 3.359], [0.0, 1.947, 4.702]]}}, "second_layer": {"material": "Si0.65625Ge0.34375", "cell": "one special quasirandom structure of 32 atoms", "unstrained_a_by_Vegards_law_A": 5.507, "mean_strain_in_plane_percent": 0.0, "strain_along_growth_axis_percent": -0.21, "mean_tensile_stress_in_plane_GPa": 0.2, "mean_bond_lengths_A": {"Ge–Ge": 2.434, "Si–Ge": 2.392, "Si–Si": 2.359}, "band_gap_eV": {"HSE06": 1.048, "HSE06 with spin–orbit coupling": 1.002}, "HSE06_valleys_above_conduction_edge_eV": {"Δ": [0.04, 0.04, 0.0], "X": [0.14, 0.14, 0.11], "L": [0.66, 0.65, 0.64, 0.66], "Γ": [1.94]}, "splitting_of_top_two_valence_bands_from_its_parents_under_this_strain_eV": 0.0, "small_cells_own_highest_level_above_the_valence_edge_eV": 0.002, "structure_before_relaxing": {"cell_A": [[7.788, 0.0, 0.0], [0.0, 7.788, 0.0], [0.0, 0.0, 11.014]], "symbols": ["Si", "Si", "Si", "Ge", "Si", "Si", "Si", "Si", "Ge", "Ge", "Ge", "Si", "Ge", "Si", "Si", "Si", "Si", "Ge", "Ge", "Si", "Si", "Si", "Si", "Ge", "Ge", "Si", "Ge", "Si", "Si", "Si", "Ge", "Si"], "positions_A": [[0.0, 0.0, 0.688], [1.947, 0.0, 2.065], [1.947, 1.947, 3.442], [0.0, 1.947, 4.819], [0.0, 0.0, 6.195], [1.947, 0.0, 7.572], [1.947, 1.947, 8.949], [0.0, 1.947, 10.326], [0.0, 3.894, 0.688], [1.947, 3.894, 2.065], [1.947, 5.841, 3.442], [0.0, 5.841, 4.819], [0.0, 3.894, 6.195], [1.947, 3.894, 7.572], [1.947, 5.841, 8.949], [0.0, 5.841, 10.326], [3.894, 0.0, 0.688], [5.841, 0.0, 2.065], [5.841, 1.947, 3.442], [3.894, 1.947, 4.819], [3.894, 0.0, 6.195], [5.841, 0.0, 7.572], [5.841, 1.947, 8.949], [3.894, 1.947, 10.326], [3.894, 3.894, 0.688], [5.841, 3.894, 2.065], [5.841, 5.841, 3.442], [3.894, 5.841, 4.819], [3.894, 3.894, 6.195], [5.841, 3.894, 7.572], [5.841, 5.841, 8.949], [3.894, 5.841, 10.326]]}, "structure_after_relaxing": {"cell_A": [[7.788, 0.0, 0.0], [0.0, 7.788, 0.0], [0.0, 0.0, 10.99]], "symbols": ["Si", "Si", "Si", "Ge", "Si", "Si", "Si", "Si", "Ge", "Ge", "Ge", "Si", "Ge", "Si", "Si", "Si", "Si", "Ge", "Ge", "Si", "Si", "Si", "Si", "Ge", "Ge", "Si", "Ge", "Si", "Si", "Si", "Ge", "Si"], "positions_A": [[0.033, 0.007, 0.655], [1.952, 0.021, 2.04], [1.976, 1.911, 3.439], [0.029, 1.916, 4.816], [0.003, -0.021, 6.212], [1.947, -0.007, 7.556], [1.926, 1.94, 8.899], [0.001, 1.922, 10.261], [-0.018, 3.887, 0.656], [1.947, 3.873, 2.091], [1.948, 5.881, 3.468], [0.0, 5.869, 4.844], [0.01, 3.916, 6.214], [1.971, 3.9, 7.588], [1.953, 5.848, 8.926], [0.028, 5.866, 10.289], [3.862, -0.02, 0.671], [5.838, -0.008, 2.01], [5.811, 1.961, 3.438], [3.865, 1.942, 4.838], [3.89, 0.006, 6.197], [5.84, 0.02, 7.53], [5.862, 1.932, 8.898], [3.894, 1.917, 10.266], [3.912, 3.917, 0.672], [5.842, 3.902, 2.062], [5.841, 5.827, 3.468], [3.894, 5.845, 4.865], [3.882, 3.887, 6.199], [5.817, 3.873, 7.562], [5.834, 5.856, 8.926], [3.865, 5.871, 10.294]]}}, "superlattice_before_relaxing": {"cell_A": [[7.788, 0.0, 0.0], [0.0, 7.788, 0.0], [0.0, 0.0, 32.608]], "symbols": ["Si", "Si", "Si", "Si", "Si", "Si", "Si", "Si", "Si", "Si", "Si", "Si", "Si", "Si", "Si", "Si", "Si", "Si", "Si", "Si", "Si", "Si", "Si", "Si", "Si", "Si", "Si", "Si", "Si", "Si", "Si", "Si", "Si", "Si", "Si", "Si", "Si", "Si", "Si", "Si", "Si", "Si", "Si", "Si", "Si", "Si", "Si", "Si", "Si", "Si", "Si", "Ge", "Si", "Si", "Si", "Si", "Ge", "Ge", "Ge", "Si", "Ge", "Si", "Si", "Si", "Si", "Ge", "Ge", "Si", "Si", "Si", "Si", "Ge", "Ge", "Si", "Ge", "Si", "Si", "Si", "Ge", "Si", "Si", "Si", "Si", "Ge", "Ge", "Ge", "Ge", "Si", "Si", "Ge", "Ge", "Si", "Ge", "Si", "Ge", "Si"], "positions_A": [[0.0, 0.0, 0.672], [1.947, 0.0, 2.015], [1.947, 1.947, 3.359], [0.0, 1.947, 4.702], [0.0, 0.0, 6.046], [1.947, 0.0, 7.39], [1.947, 1.947, 8.733], [0.0, 1.947, 10.077], [0.0, 0.0, 11.42], [1.947, 0.0, 12.764], [1.947, 1.947, 14.107], [0.0, 1.947, 15.451], [0.0, 3.894, 0.672], [1.947, 3.894, 2.015], [1.947, 5.841, 3.359], [0.0, 5.841, 4.702], [0.0, 3.894, 6.046], [1.947, 3.894, 7.39], [1.947, 5.841, 8.733], [0.0, 5.841, 10.077], [0.0, 3.894, 11.42], [1.947, 3.894, 12.764], [1.947, 5.841, 14.107], [0.0, 5.841, 15.451], [3.894, 0.0, 0.672], [5.841, 0.0, 2.015], [5.841, 1.947, 3.359], [3.894, 1.947, 4.702], [3.894, 0.0, 6.046], [5.841, 0.0, 7.39], [5.841, 1.947, 8.733], [3.894, 1.947, 10.077], [3.894, 0.0, 11.42], [5.841, 0.0, 12.764], [5.841, 1.947, 14.107], [3.894, 1.947, 15.451], [3.894, 3.894, 0.672], [5.841, 3.894, 2.015], [5.841, 5.841, 3.359], [3.894, 5.841, 4.702], [3.894, 3.894, 6.046], [5.841, 3.894, 7.39], [5.841, 5.841, 8.733], [3.894, 5.841, 10.077], [3.894, 3.894, 11.42], [5.841, 3.894, 12.764], [5.841, 5.841, 14.107], [3.894, 5.841, 15.451], [0.033, 0.007, 16.777], [1.952, 0.021, 18.162], [1.976, 1.911, 19.561], [0.029, 1.916, 20.939], [0.003, 7.767, 22.335], [1.947, 7.781, 23.678], [1.926, 1.94, 25.021], [0.001, 1.922, 26.384], [7.77, 3.887, 16.778], [1.947, 3.873, 18.213], [1.948, 5.881, 19.591], [0.0, 5.869, 20.967], [0.01, 3.916, 22.336], [1.971, 3.9, 23.71], [1.953, 5.848, 25.049], [0.028, 5.866, 26.412], [3.862, 7.768, 16.794], [5.838, 7.78, 18.133], [5.811, 1.961, 19.56], [3.865, 1.942, 20.96], [3.89, 0.006, 22.32], [5.84, 0.02, 23.652], [5.862, 1.932, 25.02], [3.894, 1.917, 26.389], [3.912, 3.917, 16.795], [5.842, 3.902, 18.184], [5.841, 5.827, 19.59], [3.894, 5.845, 20.988], [3.882, 3.887, 22.321], [5.817, 3.873, 23.684], [5.834, 5.856, 25.048], [3.865, 5.871, 26.417], [0.033, 0.007, 27.767], [1.952, 0.021, 29.153], [1.976, 1.911, 30.552], [0.029, 1.916, 31.929], [7.77, 3.887, 27.769], [1.947, 3.873, 29.203], [1.948, 5.881, 30.581], [0.0, 5.869, 31.957], [3.862, 7.768, 27.784], [5.838, 7.78, 29.123], [5.811, 1.961, 30.55], [3.865, 1.942, 31.951], [3.912, 3.917, 27.785], [5.842, 3.902, 29.175], [5.841, 5.827, 30.58], [3.894, 5.845, 31.978]]}, "superlattice_after_relaxing": {"cell_A": [[7.788, 0.0, 0.0], [0.0, 7.788, 0.0], [0.0, 0.0, 32.608]], "symbols": ["Si", "Si", "Si", "Si", "Si", "Si", "Si", "Si", "Si", "Si", "Si", "Si", "Si", "Si", "Si", "Si", "Si", "Si", "Si", "Si", "Si", "Si", "Si", "Si", "Si", "Si", "Si", "Si", "Si", "Si", "Si", "Si", "Si", "Si", "Si", "Si", "Si", "Si", "Si", "Si", "Si", "Si", "Si", "Si", "Si", "Si", "Si", "Si", "Si", "Si", "Si", "Ge", "Si", "Si", "Si", "Si", "Ge", "Ge", "Ge", "Si", "Ge", "Si", "Si", "Si", "Si", "Ge", "Ge", "Si", "Si", "Si", "Si", "Ge", "Ge", "Si", "Ge", "Si", "Si", "Si", "Ge", "Si", "Si", "Si", "Si", "Ge", "Ge", "Ge", "Ge", "Si", "Si", "Ge", "Ge", "Si", "Ge", "Si", "Ge", "Si"], "positions_A": [[-0.004, -0.02, 0.709], [1.952, -0.005, 2.031], [1.948, 1.946, 3.368], [-0.0, 1.947, 4.707], [-0.001, -0.001, 6.047], [1.946, -0.0, 7.391], [1.947, 1.949, 8.731], [-0.001, 1.95, 10.071], [0.002, 0.0, 11.405], [1.946, 0.001, 12.747], [1.946, 1.945, 14.092], [0.001, 1.922, 15.434], [0.009, 3.911, 0.696], [1.952, 3.897, 2.033], [1.953, 5.841, 3.375], [-0.002, 5.84, 4.705], [-0.0, 3.894, 6.048], [1.946, 3.894, 7.389], [1.947, 5.839, 8.73], [-0.0, 5.839, 10.071], [-0.003, 3.894, 11.416], [1.945, 3.894, 12.754], [1.943, 5.844, 14.089], [0.006, 5.868, 15.441], [3.896, 0.001, 0.681], [5.834, 0.001, 2.034], [5.839, 1.95, 3.367], [3.894, 1.947, 4.71], [3.895, 0.001, 6.052], [5.842, 0.0, 7.392], [5.841, 1.948, 8.731], [3.895, 1.95, 10.072], [3.893, -0.001, 11.407], [5.843, -0.001, 12.741], [5.843, 1.933, 14.093], [3.894, 1.925, 15.426], [3.884, 3.89, 0.668], [5.835, 3.892, 2.014], [5.835, 5.836, 3.365], [3.896, 5.839, 4.716], [3.894, 3.892, 6.052], [5.842, 3.893, 7.39], [5.841, 5.84, 8.73], [3.894, 5.839, 10.071], [3.897, 3.895, 11.419], [5.844, 3.896, 12.768], [5.845, 5.856, 14.099], [3.889, 5.867, 15.422], [0.03, 0.005, 16.803], [1.96, 0.02, 18.166], [1.98, 1.912, 19.565], [0.031, 1.916, 20.943], [0.003, 7.766, 22.337], [1.946, 7.781, 23.68], [1.926, 1.94, 25.02], [0.001, 1.922, 26.378], [7.766, 3.892, 16.803], [1.954, 3.876, 18.218], [1.955, 5.882, 19.598], [0.0, 5.871, 20.967], [0.011, 3.917, 22.338], [1.971, 3.901, 23.713], [1.953, 5.849, 25.048], [0.029, 5.865, 26.407], [3.865, 7.787, 16.779], [5.83, 7.785, 18.143], [5.808, 1.962, 19.573], [3.864, 1.942, 20.97], [3.89, 0.007, 22.327], [5.841, 0.021, 23.654], [5.862, 1.932, 25.019], [3.894, 1.915, 26.387], [3.917, 3.899, 16.789], [5.835, 3.9, 18.198], [5.833, 5.829, 19.597], [3.894, 5.846, 21.0], [3.882, 3.887, 22.329], [5.817, 3.874, 23.686], [5.834, 5.857, 25.048], [3.864, 5.872, 26.415], [0.033, 0.007, 27.758], [1.944, 0.022, 29.151], [1.97, 1.911, 30.552], [0.024, 1.939, 31.938], [7.771, 3.886, 27.761], [1.945, 3.87, 29.197], [1.94, 5.878, 30.575], [0.001, 5.846, 31.969], [3.862, 7.767, 27.787], [5.845, 7.778, 29.12], [5.816, 1.963, 30.54], [3.87, 1.939, 31.933], [3.911, 3.918, 27.78], [5.844, 3.902, 29.164], [5.849, 5.823, 30.573], [3.893, 5.846, 31.953]]}, "run_times": ["r²SCAN+rVV10 relaxation of a strained layer in VASP, 2 runs (4 to 32 atoms): 59 to 667 s each on 16 vCPUs (AMD EPYC).", "r²SCAN and HSE06 levels of a strained layer in VASP, 2 runs (4 to 32 atoms): 20 to 990 s each on 16 vCPUs (AMD EPYC, Intel Xeon).", "r²SCAN levels of a strained layer, without and with spin–orbit coupling, in VASP, 2 runs (4 to 32 atoms): 27 to 382 s each on 16 vCPUs (AMD EPYC, Intel Xeon).", "r²SCAN relaxation of the superlattice in VASP (96 atoms): 358 s on 60 vCPUs (Intel Xeon)."]}